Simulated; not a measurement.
{"formula": "Ba2Pu2O7", "space_group": "Imma", "property": "orbital make-up of the electronic states", "method": {"name": "r²SCAN+U (U = 1 eV on Pu), with Löwdin's projections of the states", "program": "dft", "known_error": "We haven't tested it with a U on an f shell, and without a U another choice of orbitals often changes a share by 10 to 60% of itself, and typically moves a centre by 0.1 eV, or by 0.3 for an early metal's d and 0.7 for a metal's p."}, "notes": ["The DFT code projects the states on free atoms' orbitals, made orthogonal by Löwdin's method, and our own script averages over energy, so counts and shares are approximate.", "A shell's centre is the mean energy of the middle 80% of its filled states, over all its element's atoms, and its marks are the means around their 10% and 90% points. Its count includes its share of the bonds, so a formally empty shell has one too.", "What a shell has below the lowest energy that is counted, as in the 2s bands of N, O and F, is left out, so its count can be short.", "Energies are from the valence-band top, and states are counted down to −12 eV, or −17 for Ba 5p. A shell may have gaps between its marks, so its centre is a mean and needn't be a level. Weight in a distant band can pull a mark far out, and the centre too.", "The U lowers the filled states of the shell that it acts on and raises the empty ones, so these figures depend on its size.", "In reality the 5f states of Pu are much changed by spin–orbit coupling and by correlation, which are left out, so their figures are only a rough guide.", "The shares of the highest filled and the lowest empty state are means over any states that are degenerate with them. Those within 0.3 eV can differ, since a flatter band nearby can outweigh that state.", "The rest of the states lies in shells that aren't named, such as most elements' outer s, or in no orbital, as between the atoms. Most metals' empty p shells aren't projected on, so their neighbours' counts and shares take in part of that weight.", "The empty d shell of Ba is projected on for the shares, and not for the counts.", "The d shells of Ba and Pu are wide enough to take in part of the neighbours' states, so their weight in the filled states can be too high.", "These states are calculated without spin–orbit coupling, which would split Ba 5p.", "The remaining notes are on the crystal's structure and ground state.", "r²SCAN+U can choose the wrong magnetic order, or give one to a crystal that really has none."], "caution": "The crystal's structure or ground state is in some doubt; see the notes after the results.", "structure": {"cell": {"a": 8.15, "b": 11.232, "c": 8.161}, "sites": [["Ba", "4a", 0, 0, 0], ["Ba", "4c", 0.25, 0.25, 0.25], ["Pu", "4b", 0, 0, 0.5], ["Pu", "4d", 0.25, 0.25, 0.75], ["O", "4e", 0, 0.25, 0.8407], ["O", "8h", 0, 0.0931, 0.2863], ["O", "16j", 0.2061, 0.1189, 0.5664]], "relaxed_in": "r²SCAN+U (U = 1 eV on Pu)", "starting_structure": "a calculated one from the Alexandria database"}, "values": {"filled_shells": {"Ba 5p": {"electrons_per_atom": 5.9, "centre_eV": -11.16, "lower_mark_eV": -11.6, "upper_mark_eV": -10.0}, "Pu 6d": {"electrons_per_atom": 1.6, "centre_eV": -3.37, "lower_mark_eV": -4.7, "upper_mark_eV": -2.2}, "Pu 5f": {"electrons_per_atom": 4.6, "centre_eV": -1.88, "lower_mark_eV": -3.2, "upper_mark_eV": -0.4}, "O 2p": {"electrons_per_atom": 4.8, "centre_eV": -2.46, "lower_mark_eV": -3.8, "upper_mark_eV": -1.0}}, "shares_within_0.3_eV_of_the_valence_band_top_percent": {"Pu 5f": 48, "O 2p": 46, "Ba 5d": 2, "the rest": 3}, "shares_within_0.3_eV_of_the_conduction_band_bottom_percent": {"Pu 5f": 92, "O 2p": 5, "Ba 5d": 1, "the rest": 2}, "shares_of_the_highest_filled_state_percent": {"O 2p": 51, "Pu 5f": 45, "the rest": 4}, "shares_of_the_lowest_empty_state_percent": {"Pu 5f": 85, "O 2p": 8, "Ba 5d": 2, "the rest": 5}, "other_spins_edge_below_the_valence_band_top_eV": 0.86, "other_spins_edge_above_the_conduction_band_bottom_eV": 0.58, "top_and_bottom_have_opposite_spins": false}, "ground_state": {"method": "r²SCAN+U", "program": "dft", "energy_above_hull_meV_per_atom": 7, "magnetic_order": "ferromagnetic"}, "notes_on_the_results": {"notes": ["The highest energy at which Ba 5p holds most of the states is −10.50 eV, and the next band begins 6.00 eV above that.", "The remaining notes are on the crystal's structure and ground state.", "The ground state's moments on plutonium are the spins alone, without the orbital moments that spin–orbit coupling brings. The real moments on plutonium, and their order, may be quite different, or they may vanish.", "The electrons with a U may settle in several states, and this is the lowest that a search found in this cell."]}, "run_times": {"this_property": ["r²SCAN+U single point with density of states, 2 runs (22 atoms, 5×5×5 k-mesh, 10×10×10 k-mesh for the density of states, spin-polarised): 1.8 to 4.9 min each on 16 vCPUs.", "Of these, the runs added for the analysis of the shells (methods run: r²SCAN+U) used 78 vCPU-minutes.", "Of these, the runs added for the analysis of the band edges (methods run: r²SCAN+U) used 29 vCPU-minutes.", "A calculation may also rest on runs that weren't added for it."]}}